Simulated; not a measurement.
{"formula": "AgZn2BO4", "space_group": "I-42m", "property": "second-order optical susceptibility", "method": {"name": "r²SCAN perturbation theory to third order, for the electrons at low frequency with the ions held", "program": "The DFT code, with our own scripts for the figures over directions", "known_error": "In our tests on CdTe, ZnGeP₂, GaAs and ZnO, whose gaps in r²SCAN are under 1.5 eV, the largest entries were 1.2, 1.2, 1.35 and 3.2 times those measured with infrared light (ZnO's by Zu et al., arXiv:2304.14532), and a smaller entry was far rougher."}, "notes": ["The response has local fields but no excitons, and keeps r²SCAN's own gap, which is about 1.0 eV on its k-mesh, though a mesh can miss the band edges.", "d is half of χ⁽²⁾, in Voigt's notation with x, y and z along a, b and c. Symmetry, and Kleinman's at low frequency, gives the entries that aren't listed, and all change sign in the inverted crystal.", "A powder's d is Kurtz and Perry's root mean square over orientations, which ignores phase matching. The largest d is a size, without its sign.", "r²SCAN can make the gap of an oxide of Zn far too narrow and the electrons' response too large, as in our tests it made ZnO's d₃₃ three times what Zu et al. (arXiv:2304.14532) measured.", "The remaining notes are on the crystal's structure and ground state.", "r²SCAN puts Cu's and Ag's filled d levels too high, so such a compound's gap is typically 0.8 to 1.5 eV too narrow, and can close."], "values": {"powder_d_pm_per_V": 5.59, "largest_d_with_pump_and_harmonic_polarised_alike_pm_per_V": 7.63, "light_polarised_for_that_d": "at θ = 55° from z and φ = 45° from x", "d_pm_per_V": {"d14": 6.61}, "refractive_indices_for_light_polarised": {"across c": 2.092, "along c": 2.041}, "miller_ratio_pm_per_V": 0.155}, "structure": {"cell": {"a": 4.756, "c": 7.341}, "sites": [["Ag", "2a", 0, 0, 0], ["Zn", "4d", 0, 0.5, 0.25], ["B", "2b", 0, 0, 0.5], ["O", "8i", 0.1784, 0.1784, 0.3807]], "relaxed_in": "r²SCAN", "starting_structure": "a calculated one from the Alexandria database"}, "ground_state": {"method": "r²SCAN", "program": "dft", "energy_above_hull_meV_per_atom": 45, "magnetic_order": "none"}, "notes_on_the_results": {"notes": ["Miller's ratio is the powder's d over the cube of the mean linear susceptibility. The run bounds its own numerical error at 0.05 pm/V in an entry of d."]}, "run_times": {"this_property": ["r²SCAN DFPT Raman tensors and χ⁽²⁾ with their ground state (8 atoms, 5×5×5 k-mesh, 7×7×7 k-mesh for the density and further k-points of its own for the field's response): 48 s on 16 vCPUs (AMD EPYC)."]}}